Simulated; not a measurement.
{"formula": "CsPb(CO3)F", "space_group": "P-6m2", "property": "Seebeck coefficient against doping and temperature", "of": {"carriers": "electrons"}, "method": {"name": "Boltzmann equation at a constant relaxation time, on HSE06's bands with spin–orbit coupling, as our own script fitted them to its levels and r²SCAN's", "program": "The DFT code and BoltzTraP2 26.3.1", "known_error": "In our only tests with gaps over 1 eV in r²SCAN, on three oxides and TiCoSb, whose gaps reach 2.2 eV, it fell short of all 14 measured coefficients, typically by a third."}, "notes": ["BoltzTraP2 interpolated the bands from 97 k-points that symmetry leaves distinct, and misses further points near the edges by about 1 meV.", "Each mass is that of one parabolic band with as many electrons and the same conductivity or Seebeck coefficient.", "The values without an axis are for grains of all orientations side by side.", "While one sign of carrier conducts, the coefficient depends on how the relaxation time changes with energy, and not on its length. The second set of values has scattering in proportion to the density of states, which in doped crystals missed measurements by more, nearly always falling short, and sometimes had the wrong sign.", "Doping only moves the Fermi level in the static crystal's bands, which is crude at 10²¹ per cm³. Phonon drag and polarons are left out, and whether the crystal can be so doped or so heated isn't calculated.", "The remaining notes are on the crystal's structure and ground state.", "The gap in r²SCAN is typically 20 to 30% too narrow, by our tests.", "With spin–orbit coupling a gap in r²SCAN is usually too narrow, so it needn't be nearer the real one than the gap without."], "caution": "Some of these results are doubtful; see the notes after them.", "structure": {"cell": {"a": 5.414, "c": 4.985}, "sites": [["Cs", "1a", 0, 0, 0], ["Pb", "1d", "1/3", "2/3", 0.5], ["C", "1f", "2/3", "1/3", 0.5], ["O", "3k", 0.8041, 0.1959, 0.5], ["F", "1c", "1/3", "2/3", 0]], "relaxed_in": "r²SCAN", "starting_structure": "a measured one from the Crystallography Open Database"}, "values": {"net_doping_per_cm3": [1e+18, 1e+19, 1e+20, 1e+21], "seebeck_coefficient_microvolt_per_K": {"300 K": [-520, -324, -147, -46], "600 K": [-619, -422, -232, -93], "900 K": [-682, -484, -290, -129]}, "seebeck_coefficient_with_scattering_by_density_of_states_microvolt_per_K": {"300 K": [-458, -264, -99, -11], "600 K": [-554, -357, -171, -38], "900 K": [-612, -414, -222, -73]}, "seebeck_coefficient_by_axis_microvolt_per_K": {"a": {"300 K": [-521, -326, -148, -31], "600 K": [-611, -413, -221, -59], "900 K": [-658, -460, -264, -87]}, "c": {"300 K": [-519, -323, -146, -53], "600 K": [-624, -426, -238, -108], "900 K": [-694, -496, -304, -145]}}, "conductivity_over_relaxation_time_1e18_per_ohm_m_s": {"300 K": [0.03, 0.3, 2.9, 23], "600 K": [0.027, 0.27, 2.7, 23], "900 K": [0.025, 0.25, 2.5, 22]}, "conductivity_over_relaxation_time_by_axis_1e18_per_ohm_m_s": {"a": {"300 K": [0.017, 0.17, 1.6, 12], "600 K": [0.015, 0.15, 1.5, 10], "900 K": [0.013, 0.13, 1.3, 9.1]}, "c": {"300 K": [0.056, 0.56, 5.4, 47], "600 K": [0.052, 0.52, 5.1, 47], "900 K": [0.05, 0.5, 4.9, 48]}}, "fermi_level_above_the_conduction_band_bottom_eV": {"300 K": [-0.09, -0.03, 0.05, 0.25], "600 K": [-0.24, -0.12, 0.01, 0.23], "900 K": [-0.41, -0.23, -0.05, 0.21]}, "conductivity_mass_in_electron_masses": {"300 K": [0.95, 0.95, 0.98, 1.2], "600 K": [1.0, 1.0, 1.1, 1.2], "900 K": [1.1, 1.1, 1.1, 1.3]}, "seebeck_mass_in_electron_masses": {"300 K": [1.2, 1.2, 1.3, 1.5], "600 K": [1.3, 1.3, 1.4, 1.7], "900 K": [1.4, 1.4, 1.5, 1.6]}, "highest_power_factor_over_relaxation_time_1e10_W_per_m_K2_s": {"300 K": 6.2, "600 K": 20, "900 K": 36}, "doping_at_that_power_factor_per_cm3": {"300 K": 1e+20, "600 K": 1e+21, "900 K": 1e+21}, "seebeck_coefficient_at_that_power_factor_microvolt_per_K": {"300 K": -130, "600 K": -93, "900 K": -129}, "with_a_coefficient_of_at_least_100_microvolt_per_K": {"highest_power_factor_over_relaxation_time_1e10_W_per_m_K2_s": {"600 K": 19}, "doping_at_that_power_factor_per_cm3": {"600 K": 8e+20}, "seebeck_coefficient_at_that_power_factor_microvolt_per_K": {"600 K": -100}}, "gap_of_these_bands_eV": 3.98}, "ground_state": {"method": "r²SCAN", "program": "dft", "energy_above_hull_meV_per_atom": 0, "magnetic_order": "none"}, "notes_on_the_results": {"notes": ["The bands are r²SCAN's, corrected by a fit to HSE06's own levels at 57 k-points. Near the edges the fit misses a point that is left out of it by about 4 meV, on average.", "The bands have a gap of 3.98 eV, against a gap of 3.28 eV in r²SCAN with spin–orbit coupling.", "Within 0.3 eV of their bottom, the conduction bands have minima at H (2 valleys, in one spin–orbit branch). Valleys with a barrier of under 15 meV between them count as one. Where the coupling parts the spins, a valley that is named for a point may lie beside it.", "The highest power factor is sought among the dopings of 10¹⁷ to 10²¹ per cm³ that give the coefficient the carriers' own sign, and leave the Fermi level within 0.5 eV of the gap. At 600 and 900 K it is still rising at one of those limits. At 600 K its coefficient is under 100 μV/K in size, so the carriers' own conduction of heat would leave a poor thermoelectric."]}, "run_times": {"this_property": ["r²SCAN+SOC single point with band energies, 2 runs (7 atoms, 5×5×5 k-mesh): 10 s (bands at 40 k-points) and 11 s (bands at 76 k-points) on 16 vCPUs (AMD EPYC).", "r²SCAN+SOC single point with band energies, 2 runs (7 atoms, 5×5×5 k-mesh): 10 s (bands at 5 k-points) and 13 s (bands at 12 k-points) on 4 vCPUs (AMD EPYC).", "Gaussian-process model of a hybrid's correction to the bands, 3 runs: 1 s each on 4 vCPUs (Intel Xeon), summing to 3 s.", "HSE06+SOC single point with band energies, 2 runs (7 atoms, 4×4×4 k-mesh, light settings): 80 s (bands at 20 k-points) and 1.8 min (bands at 25 k-points) on 16 vCPUs (AMD EPYC).", "BoltzTraP2, band interpolation and Boltzmann transport (7 atoms, 6 bands, 97 irreducible k-points): 5 s on 4 vCPUs (Intel Xeon).", "BoltzTraP2, band interpolation and search for valleys (7 atoms, 6 bands, 97 irreducible k-points): 2 s on 4 vCPUs (Intel Xeon).", "Together these used 58 vCPU-minutes."]}}